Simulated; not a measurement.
{"series": "Capture at the levels of Ba_Hf–Sn_Hf in monoclinic HfO₂", "what_changes": "the charge", "about": "These values are gathered from the members' own records, and the series may have further members that aren't given here. A pair of members is compared in the methods that have both. The methods disagree on it if two put it in opposite orders, each by more than any stated margin, and it's otherwise too close to tell if one is within that margin. Signs are counted likewise. A percentage is null where the mean size is within the margin. Agreement between methods doesn't show that they're right.", "quantities": [{"quantity": "the level above the valence band, in eV", "methods_and_checks": ["DFT, in supercells of 120 to 224 sites, with the screened hybrid HSE06, r²SCAN with 1/ε∞ of exact exchange (DD-r²SCAN), the middle-range hybrid HISS and plain r²SCAN. Each has its own band edges and its own curves, along the line between the two charges' minima. A small v is a vacancy. HSE06's levels passed their lab check, missing 55 measured ones, mostly in Si, Ge and GaN, by 0.13 eV on average (10% of the gap), while HISS's and r²SCAN's failed it. HSE06's differences within a host missed by 0.14 eV, nearly their own mean size, its only three in oxides were about 0.4 eV too shallow, and no gate oxide or silicon nitride was checked."], "members": [{"member": "(+1/0)", "HSE06": 0.71, "DD-r²SCAN": 1.17, "HISS": 1.18, "r²SCAN": 0.12}, {"member": "(0/-1)", "note": "Its own record has further notes.", "HSE06": 1.71, "DD-r²SCAN": 2.02, "HISS": 2.33, "r²SCAN": 0.75}, {"member": "(-1/-2)", "HSE06": 1.74, "DD-r²SCAN": 2.21, "HISS": 2.19, "r²SCAN": 1.1}, {"member": "(-2/-3)", "note": "-3 is never the stable charge. Its own record has further notes.", "HSE06": 5.3, "DD-r²SCAN": 5.89, "HISS": 6.17, "r²SCAN": 4.45}], "agreement": {"margin": 0.03, "all methods": {"on_each_member's_sign": {"agree": 4, "disagree": 0}, "on_each_pair's_order": {"agree": 5}}, "DD-r²SCAN against HSE06": {"on_each_member's_sign": {"agree": 4, "disagree": 0}, "on_each_pair's_order": {"agree": 5, "disagree": 0}, "mean_difference": 0.457, "mean_absolute_difference_as_percent_of_the_mean_size": 19.3, "mean_absolute_difference_in_changes_between_members_as_percent_of_their_mean_size": 6.2}, "HISS against HSE06": {"on_each_member's_sign": {"agree": 4, "disagree": 0}, "on_each_pair's_order": {"agree": 5, "disagree": 0}, "mean_difference": 0.603, "mean_absolute_difference_as_percent_of_the_mean_size": 25.5, "mean_absolute_difference_in_changes_between_members_as_percent_of_their_mean_size": 10.2}, "r²SCAN against HSE06": {"on_each_member's_sign": {"agree": 4, "disagree": 0}, "on_each_pair's_order": {"agree": 5, "disagree": 0}, "mean_difference": -0.76, "mean_absolute_difference_as_percent_of_the_mean_size": 32.1, "mean_absolute_difference_in_changes_between_members_as_percent_of_their_mean_size": 9.6}}}, {"quantity": "the mean of the two charges' relaxation energies, in eV", "methods_and_checks": ["DFT, in supercells of 120 to 224 sites, with the screened hybrid HSE06, r²SCAN with 1/ε∞ of exact exchange (DD-r²SCAN), the middle-range hybrid HISS and plain r²SCAN. Each has its own band edges and its own curves, along the line between the two charges' minima. A small v is a vacancy. These missed their lab check: 20 in HSE06, mostly in GaN, were too large by 0.17 eV on average (53% of their mean), as an offset and not a factor, though changes within a host were good to 28%."], "members": [{"member": "(+1/0)", "note": "HSE06's, DD-r²SCAN's and r²SCAN's rest on an extended curve.", "DD-r²SCAN": 1.33, "HISS": 1.4}, {"member": "(0/-1)", "note": "Its own record has further notes. In r²SCAN the relaxation energy of Ba_Hf–Sn_Hf(0) is from a calculated point that the curves leave out, where the carrier has partly spread.", "HSE06": 3.16, "DD-r²SCAN": 3.31, "HISS": 3.69}, {"member": "(-1/-2)", "note": "r²SCAN's rests on an extended curve.", "HSE06": 1.42, "DD-r²SCAN": 1.5, "HISS": 1.59, "r²SCAN": 1.19}, {"member": "(-2/-3)", "note": "-3 is never the stable charge. Its own record has further notes. HSE06's, DD-r²SCAN's, HISS's and r²SCAN's rest on an extended curve.", "HSE06": 1.44, "DD-r²SCAN": 1.54, "HISS": 1.63}]}, {"quantity": "the classical barrier to capturing an electron, in eV, where the level is in the gap and the curves give one under 2.5", "methods_and_checks": ["DFT, in supercells of 120 to 224 sites, with the screened hybrid HSE06, r²SCAN with 1/ε∞ of exact exchange (DD-r²SCAN), the middle-range hybrid HISS and plain r²SCAN. Each has its own band edges and its own curves, along the line between the two charges' minima. A small v is a vacancy. These missed their lab check: half of 16 in HSE06 were 0.12 to 2.3 eV where the measured activation energy is under 0.09, so a high one doesn't show that the real capture is slow."], "members": [{"member": "(+1/0)", "note": "HSE06's rests on an extended curve."}, {"member": "(0/-1)", "note": "Its own record has further notes. HSE06's, DD-r²SCAN's and HISS's rest on an extended curve.", "HSE06": 0.0, "DD-r²SCAN": 0.01, "HISS": 0.0, "r²SCAN": 0.0}, {"member": "(-1/-2)"}, {"member": "(-2/-3)", "note": "-3 is never the stable charge. Its own record has further notes. HSE06's, DD-r²SCAN's, HISS's and r²SCAN's rest on an extended curve."}]}, {"quantity": "the classical barrier to capturing a hole, in eV, where the level is in the gap and the curves give one under 2.5", "methods_and_checks": ["DFT, in supercells of 120 to 224 sites, with the screened hybrid HSE06, r²SCAN with 1/ε∞ of exact exchange (DD-r²SCAN), the middle-range hybrid HISS and plain r²SCAN. Each has its own band edges and its own curves, along the line between the two charges' minima. A small v is a vacancy. These missed their lab check: half of 16 in HSE06 were 0.12 to 2.3 eV where the measured activation energy is under 0.09, so a high one doesn't show that the real capture is slow."], "members": [{"member": "(+1/0)", "note": "HSE06's, DD-r²SCAN's and r²SCAN's rest on an extended curve.", "HSE06": 0.04, "DD-r²SCAN": 0.0, "HISS": 0.0}, {"member": "(0/-1)", "note": "Its own record has further notes.", "DD-r²SCAN": 0.04, "HISS": 0.06}, {"member": "(-1/-2)", "note": "HSE06's, DD-r²SCAN's, HISS's and r²SCAN's rest on an extended curve.", "HSE06": 0.08, "r²SCAN": 0.01}, {"member": "(-2/-3)", "note": "-3 is never the stable charge. Its own record has further notes. HSE06's is over 2.5."}]}]}